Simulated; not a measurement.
{"material": "amorphous Y₁O₀.₉₁N₀.₃₉ on 4H-SiC", "family": "amorphous insulators on GaN and silicon carbide", "design": {"channel": "4H-SiC", "host": "Y", "guest": null, "share": 0.5, "nitrogen": 0.3}, "what": "one periodic stack of amorphous Y₁O₀.₉₁N₀.₃₉ and 4H-SiC(0001), with two interfaces", "formula": "Y41C120H24N19O45Si120", "method": "Quenched from the melt with the learned potential PET-MAD, and partly relaxed in r²SCAN with the channel's inner planes held. The barriers use this stack's line-up, HSE06 edges for the channel, and dielectric-dependent PBE0 edges for the vibrating glass. The channel is two mirrored halves, whose backs are capped with hydrogen and face each other across a gap.", "check_against_measurements": {"summary": "Barriers for holes were compared with 18 photoemission values from three groups, mostly of simple oxides on GaN. A change of insulator within one group's values was 0.63 eV off, against 1.03 eV for predicting no change, but among the metal oxides alone it was hardly better than predicting no change. Barriers for electrons failed the same check (1.6 eV off, no better than no change), and oxynitrides, the interface's own dipole and the other properties are unchecked.", "properties": {"barrier for holes": {"bar": "missed, with an error in a change of 0.63 eV, where 0.5 was allowed and predicting no change gives 1.03", "least_change_taken_as_resolved": "0.65 eV"}}, "failed": {"barrier for electrons": "an error in a change of 1.63 eV, against a bar of 0.50 and 1.60 for predicting no change"}}, "known_limit": "Against 12 measured cases on GaN and SiC, ten of this method's conduction edges were within about 0.8 eV, as often high as low. MgO's was about 3 eV too low, and that of an oxide of Al and Ti 1.5 eV too high. So a change in the barrier for electrons between insulators was no better than predicting none.", "caveats": ["By our own rule, a cell is partly crystallised if its cations' strongest Bragg peak is over half a perfect crystal's. Glassy ones have 0.15 to 0.4 of it, and some lie between.", "The hybrid's gaps of these glasses can miss those of real films by about 2 eV either way. Silica's is 9.9 eV against a measured 8.9 (Afanas'ev and Stesmans, 2000), and MgO's barriers on GaN are 2.3 eV for holes and 0.1 for electrons, against a measured 1.2 and 2.8 (Supardan and colleagues, 2019)."], "quench_ps": 13.8, "partly_crystallised": false, "strongest_bragg_peak_of_the_cations": 0.327, "barriers_ev": {"electrons": -0.008, "holes": 0.311}, "r2scan_gap_at_one_k_point_ev": 0.834, "largest_force_left_ev_angstrom": 0.322, "structure_from_learned_potential": {"lattice_angstrom": [[9.228, 5.328, 0.0], [-9.228, 5.328, 0.0], [0.0, 0.0, 47.684]], "sites_fractional": [["Si", 0.9989, 0.4978, 0.5755], ["Si", 0.1697, 0.8365, 0.5748], ["Si", 0.0057, 0.0036, 0.5753], ["Si", 0.1648, 0.333, 0.573], ["Si", 0.3355, 0.6696, 0.5731], ["Si", 0.3373, 0.1714, 0.5747], ["Si", 0.4914, 0.4977, 0.5755], ["Si", 0.6654, 0.8324, 0.578], ["Si", 0.5028, 0.0053, 0.5761], ["Si", 0.6658, 0.3392, 0.5745], ["Si", 0.8348, 0.6666, 0.5751], ["Si", 0.8332, 0.1668, 0.5757], ["C", 0.1654, 0.6669, 0.5618], ["C", 0.3354, 0.0024, 0.5616], ["C", 0.1687, 0.1679, 0.561], ["C", 0.3311, 0.5011, 0.5602], ["C", 0.5029, 0.8375, 0.5618], ["C", 0.4999, 0.337, 0.561], ["C", 0.6648, 0.665, 0.5629], ["C", 0.8347, 0.0003, 0.5629], ["C", 0.6686, 0.1707, 0.5622], ["C", 0.8356, 0.5018, 0.5613], ["C", 0.0013, 0.8349, 0.5619], ["C", 0.997, 0.3322, 0.5613], ["Si", 0.1661, 0.6666, 0.5221], ["Si", 0.3339, 0.0003, 0.5222], ["Si", 0.1668, 0.1669, 0.5218], ["Si", 0.3329, 0.4997, 0.5214], ["Si", 0.5011, 0.8345, 0.5224], ["Si", 0.5001, 0.3342, 0.5219], ["Si", 0.666, 0.6664, 0.5229], ["Si", 0.8332, 0.9997, 0.5228], ["Si", 0.667, 0.1672, 0.5224], ["Si", 0.8338, 0.5003, 0.522], ["Si", 0.0001, 0.8337, 0.5222], ["Si", 0.9994, 0.3329, 0.5219], ["C", 0.1667, 0.5, 0.5088], ["C", 0.3333, 0.8333, 0.5088], ["C", 0.1667, 1.0, 0.5088], ["C", 0.3333, 0.3333, 0.5088], ["C", 0.5, 0.6667, 0.5088], ["C", 0.5, 0.1667, 0.5088], ["C", 0.6667, 0.5, 0.5088], ["C", 0.8333, 0.8333, 0.5088], ["C", 0.6667, 1.0, 0.5088], ["C", 0.8333, 0.3333, 0.5088], ["C", 0.0, 0.6667, 0.5088], ["C", 0.0, 0.1667, 0.5088], ["Si", 0.1667, 0.5, 0.4691], ["Si", 0.3333, 0.8333, 0.4691], ["Si", 0.1667, 1.0, 0.4691], ["Si", 0.3333, 0.3333, 0.4691], ["Si", 0.5, 0.6667, 0.4691], ["Si", 0.5, 0.1667, 0.4691], ["Si", 0.6667, 0.5, 0.4691], ["Si", 0.8333, 0.8333, 0.4691], ["Si", 0.6667, 1.0, 0.4691], ["Si", 0.8333, 0.3333, 0.4691], ["Si", 0.0, 0.6667, 0.4691], ["Si", 0.0, 0.1667, 0.4691], ["C", 0.1667, 0.6667, 0.4559], ["C", 0.3333, 0.0, 0.4559], ["C", 0.1667, 0.1667, 0.4559], ["C", 0.3333, 0.5, 0.4559], ["C", 0.5, 0.8333, 0.4559], ["C", 0.5, 0.3333, 0.4559], ["C", 0.6667, 0.6667, 0.4559], ["C", 0.8333, 0.0, 0.4559], ["C", 0.6667, 0.1667, 0.4559], ["C", 0.8333, 0.5, 0.4559], ["C", 0.0, 0.8333, 0.4559], ["C", 0.0, 0.3333, 0.4559], ["Si", 0.1667, 0.6667, 0.4163], ["Si", 0.3333, 0.0, 0.4163], ["Si", 0.1667, 0.1667, 0.4163], ["Si", 0.3333, 0.5, 0.4163], ["Si", 0.5, 0.8333, 0.4163], ["Si", 0.5, 0.3333, 0.4163], ["Si", 0.6667, 0.6667, 0.4163], ["Si", 0.8333, 0.0, 0.4163], ["Si", 0.6667, 0.1667, 0.4163], ["Si", 0.8333, 0.5, 0.4163], ["Si", 0.0, 0.8333, 0.4163], ["Si", 0.0, 0.3333, 0.4163], ["C", 1.0, 0.5, 0.4032], ["C", 0.1667, 0.8333, 0.4032], ["C", 0.0, 0.0, 0.4032], ["C", 0.1667, 0.3333, 0.4032], ["C", 0.3333, 0.6667, 0.4032], ["C", 0.3333, 0.1667, 0.4032], ["C", 0.5, 0.5, 0.4032], ["C", 0.6667, 0.8333, 0.4032], ["C", 0.5, 1.0, 0.4032], ["C", 0.6667, 0.3333, 0.4032], ["C", 0.8333, 0.6667, 0.4032], ["C", 0.8333, 0.1667, 0.4032], ["Si", 1.0, 0.5, 0.3635], ["Si", 0.1667, 0.8333, 0.3635], ["Si", 0.0, 0.0, 0.3635], ["Si", 0.1667, 0.3333, 0.3635], ["Si", 0.3333, 0.6667, 0.3635], ["Si", 0.3333, 0.1667, 0.3635], ["Si", 0.5, 0.5, 0.3635], ["Si", 0.6667, 0.8333, 0.3635], ["Si", 0.5, 1.0, 0.3635], ["Si", 0.6667, 0.3333, 0.3635], ["Si", 0.8333, 0.6667, 0.3635], ["Si", 0.8333, 0.1667, 0.3635], ["C", 0.1667, 0.6667, 0.3503], ["C", 0.3333, 0.0, 0.3503], ["C", 0.1667, 0.1667, 0.3503], ["C", 0.3333, 0.5, 0.3503], ["C", 0.5, 0.8333, 0.3503], ["C", 0.5, 0.3333, 0.3503], ["C", 0.6667, 0.6667, 0.3503], ["C", 0.8333, 0.0, 0.3503], ["C", 0.6667, 0.1667, 0.3503], ["C", 0.8333, 0.5, 0.3503], ["C", 0.0, 0.8333, 0.3503], ["C", 0.0, 0.3333, 0.3503], ["H", 0.1667, 0.6667, 0.3278], ["H", 0.3333, 0.0, 0.3278], ["H", 0.1667, 0.1667, 0.3278], ["H", 0.3333, 0.5, 0.3278], ["H", 0.5, 0.8333, 0.3278], ["H", 0.5, 0.3333, 0.3278], ["H", 0.6667, 0.6667, 0.3278], ["H", 0.8333, 0.0, 0.3278], ["H", 0.6667, 0.1667, 0.3278], ["H", 0.8333, 0.5, 0.3278], ["H", 0.0, 0.8333, 0.3278], ["H", 0.0, 0.3333, 0.3278], ["Si", 0.9946, 0.5086, 0.0016], ["Si", 0.167, 0.8369, 0.9981], ["Si", 0.0026, 0.004, 0.9997], ["Si", 0.1675, 0.3355, 0.0032], ["Si", 0.3214, 0.6581, 0.9993], ["Si", 0.3355, 0.1745, 0.9992], ["Si", 0.5037, 0.506, 0.0002], ["Si", 0.6653, 0.8364, 0.9978], ["Si", 0.4973, 0.9991, 0.9983], ["Si", 0.6665, 0.3365, 0.9991], ["Si", 0.8332, 0.675, 0.9991], ["Si", 0.8353, 0.1722, 0.9967], ["C", 0.1648, 0.6706, 0.0136], ["C", 0.3338, 0.0046, 0.0121], ["C", 0.1672, 0.1688, 0.0138], ["C", 0.3341, 0.5015, 0.014], ["C", 0.4946, 0.83, 0.0115], ["C", 0.5013, 0.3371, 0.0131], ["C", 0.6676, 0.6737, 0.0131], ["C", 0.8332, 0.0034, 0.0116], ["C", 0.6662, 0.1676, 0.0118], ["C", 0.8279, 0.5042, 0.0138], ["C", 0.0017, 0.8373, 0.013], ["C", 0.9995, 0.3391, 0.0127], ["Si", 0.1668, 0.6681, 0.0528], ["Si", 0.3336, 0.0008, 0.052], ["Si", 0.1668, 0.1667, 0.0532], ["Si", 0.3336, 0.5004, 0.0533], ["Si", 0.4991, 0.8326, 0.0518], ["Si", 0.5006, 0.3337, 0.0526], ["Si", 0.6673, 0.6685, 0.0525], ["Si", 0.8327, 0.0003, 0.0518], ["Si", 0.6666, 0.1665, 0.0518], ["Si", 0.8318, 0.5007, 0.0529], ["Si", 0.0003, 0.8338, 0.0524], ["Si", 0.9996, 0.3338, 0.0527], ["C", 0.1667, 0.5, 0.0659], ["C", 0.3333, 0.8333, 0.0659], ["C", 0.1667, 1.0, 0.0659], ["C", 0.3333, 0.3333, 0.0659], ["C", 0.5, 0.6667, 0.0659], ["C", 0.5, 0.1667, 0.0659], ["C", 0.6667, 0.5, 0.0659], ["C", 0.8333, 0.8333, 0.0659], ["C", 0.6667, 1.0, 0.0659], ["C", 0.8333, 0.3333, 0.0659], ["C", 0.0, 0.6667, 0.0659], ["C", 0.0, 0.1667, 0.0659], ["Si", 0.1667, 0.5, 0.1056], ["Si", 0.3333, 0.8333, 0.1056], ["Si", 0.1667, 1.0, 0.1056], ["Si", 0.3333, 0.3333, 0.1056], ["Si", 0.5, 0.6667, 0.1056], ["Si", 0.5, 0.1667, 0.1056], ["Si", 0.6667, 0.5, 0.1056], ["Si", 0.8333, 0.8333, 0.1056], ["Si", 0.6667, 1.0, 0.1056], ["Si", 0.8333, 0.3333, 0.1056], ["Si", 0.0, 0.6667, 0.1056], ["Si", 0.0, 0.1667, 0.1056], ["C", 0.1667, 0.6667, 0.1188], ["C", 0.3333, 0.0, 0.1188], ["C", 0.1667, 0.1667, 0.1188], ["C", 0.3333, 0.5, 0.1188], ["C", 0.5, 0.8333, 0.1188], ["C", 0.5, 0.3333, 0.1188], ["C", 0.6667, 0.6667, 0.1188], ["C", 0.8333, 0.0, 0.1188], ["C", 0.6667, 0.1667, 0.1188], ["C", 0.8333, 0.5, 0.1188], ["C", 0.0, 0.8333, 0.1188], ["C", 0.0, 0.3333, 0.1188], ["Si", 0.1667, 0.6667, 0.1584], ["Si", 0.3333, 0.0, 0.1584], ["Si", 0.1667, 0.1667, 0.1584], ["Si", 0.3333, 0.5, 0.1584], ["Si", 0.5, 0.8333, 0.1584], ["Si", 0.5, 0.3333, 0.1584], ["Si", 0.6667, 0.6667, 0.1584], ["Si", 0.8333, 0.0, 0.1584], ["Si", 0.6667, 0.1667, 0.1584], ["Si", 0.8333, 0.5, 0.1584], ["Si", 0.0, 0.8333, 0.1584], ["Si", 0.0, 0.3333, 0.1584], ["C", 1.0, 0.5, 0.1715], ["C", 0.1667, 0.8333, 0.1715], ["C", 0.0, 0.0, 0.1715], ["C", 0.1667, 0.3333, 0.1715], ["C", 0.3333, 0.6667, 0.1715], ["C", 0.3333, 0.1667, 0.1715], ["C", 0.5, 0.5, 0.1715], ["C", 0.6667, 0.8333, 0.1715], ["C", 0.5, 1.0, 0.1715], ["C", 0.6667, 0.3333, 0.1715], ["C", 0.8333, 0.6667, 0.1715], ["C", 0.8333, 0.1667, 0.1715], ["Si", 1.0, 0.5, 0.2112], ["Si", 0.1667, 0.8333, 0.2112], ["Si", 0.0, 0.0, 0.2112], ["Si", 0.1667, 0.3333, 0.2112], ["Si", 0.3333, 0.6667, 0.2112], ["Si", 0.3333, 0.1667, 0.2112], ["Si", 0.5, 0.5, 0.2112], ["Si", 0.6667, 0.8333, 0.2112], ["Si", 0.5, 1.0, 0.2112], ["Si", 0.6667, 0.3333, 0.2112], ["Si", 0.8333, 0.6667, 0.2112], ["Si", 0.8333, 0.1667, 0.2112], ["C", 0.1667, 0.6667, 0.2244], ["C", 0.3333, 0.0, 0.2244], ["C", 0.1667, 0.1667, 0.2244], ["C", 0.3333, 0.5, 0.2244], ["C", 0.5, 0.8333, 0.2244], ["C", 0.5, 0.3333, 0.2244], ["C", 0.6667, 0.6667, 0.2244], ["C", 0.8333, 0.0, 0.2244], ["C", 0.6667, 0.1667, 0.2244], ["C", 0.8333, 0.5, 0.2244], ["C", 0.0, 0.8333, 0.2244], ["C", 0.0, 0.3333, 0.2244], ["H", 0.1667, 0.6667, 0.2469], ["H", 0.3333, 0.0, 0.2469], ["H", 0.1667, 0.1667, 0.2469], ["H", 0.3333, 0.5, 0.2469], ["H", 0.5, 0.8333, 0.2469], ["H", 0.5, 0.3333, 0.2469], ["H", 0.6667, 0.6667, 0.2469], ["H", 0.8333, 0.0, 0.2469], ["H", 0.6667, 0.1667, 0.2469], ["H", 0.8333, 0.5, 0.2469], ["H", 0.0, 0.8333, 0.2469], ["H", 0.0, 0.3333, 0.2469], ["Y", 0.1362, 0.9303, 0.7021], ["O", 0.2925, 0.6252, 0.9654], ["O", 0.6085, 0.1839, 0.6757], ["Y", 0.2174, 0.0306, 0.6387], ["O", 0.132, 0.598, 0.7822], ["O", 0.8419, 0.6608, 0.6094], ["O", 0.2571, 0.462, 0.6782], ["O", 0.1713, 0.8422, 0.9643], ["N", 0.2872, 0.9028, 0.671], ["O", 0.61, 0.8299, 0.8459], ["Y", 0.9114, 0.4955, 0.7587], ["Y", 0.5683, 0.1443, 0.7989], ["O", 0.9951, 0.4858, 0.61], ["N", 0.1397, 0.2823, 0.7835], ["Y", 0.4927, 0.2721, 0.8712], ["O", 0.4675, 0.5764, 0.7785], ["Y", 0.7499, 0.4863, 0.8246], ["Y", 0.6519, 0.6306, 0.6349], ["O", 0.6653, 0.3529, 0.6083], ["N", 0.5739, 0.8304, 0.6764], ["O", 0.8299, 0.2863, 0.7856], ["O", 0.3407, 0.178, 0.6082], ["Y", 0.262, 0.1698, 0.7583], ["O", 0.9692, 0.5222, 0.8384], ["Y", 0.2247, 0.4715, 0.6318], ["Y", 0.5562, 0.7871, 0.8012], ["N", 0.2974, 0.5587, 0.8314], ["O", 0.0136, 0.9881, 0.9079], ["N", 0.7109, 0.4037, 0.7264], ["Y", 0.2164, 0.701, 0.8246], ["N", 0.3409, 0.7096, 0.7265], ["O", 0.3368, 0.1903, 0.9069], ["Y", 0.587, 0.4741, 0.7587], ["N", 0.8498, 0.1863, 0.9611], ["O", 0.331, 0.1893, 0.9651], ["Y", 0.792, 0.9327, 0.7015], ["O", 0.7085, 0.7153, 0.7264], ["N", 0.7988, 0.1345, 0.9023], ["Y", 0.2492, 0.4939, 0.7591], ["O", 0.1747, 0.3293, 0.9167], ["Y", 0.856, 0.006, 0.9357], ["O", 0.7209, 0.0668, 0.7252], ["Y", 0.0169, 0.6722, 0.6389], ["O", 0.6638, 0.8439, 0.9628], ["Y", 0.8671, 0.8165, 0.761], ["Y", 0.6348, 0.0169, 0.8694], ["Y", 0.8052, 0.278, 0.7044], ["O", 0.6782, 0.3506, 0.9049], ["O", 0.1939, 0.6328, 0.6518], ["Y", 0.4795, 0.2837, 0.6948], ["O", 0.4647, 0.6067, 0.9108], ["N", 0.9214, 0.8201, 0.668], ["Y", 0.4222, 0.8362, 0.6399], ["O", 0.67, 0.3401, 0.9646], ["O", 0.8931, 0.4764, 0.6697], ["Y", 0.4758, 0.9548, 0.7032], ["O", 0.8382, 0.1705, 0.6106], ["O", 0.5073, 0.0138, 0.6101], ["N", 0.6651, 0.8288, 0.6134], ["N", 0.566, 0.4863, 0.8471], ["Y", 0.8015, 0.6036, 0.6971], ["Y", 0.9096, 0.1518, 0.7611], ["Y", 0.1142, 0.1803, 0.8813], ["O", 0.0338, 0.7057, 0.7268], ["Y", 0.3853, 0.3833, 0.933], ["O", 0.2413, 0.1587, 0.6778], ["O", 0.1721, 0.8396, 0.6092], ["Y", 0.8276, 0.5253, 0.9381], ["O", 0.2804, 0.2198, 0.85], ["Y", 0.8531, 0.9956, 0.636], ["O", 0.9893, 0.2535, 0.8548], ["Y", 0.1482, 0.5961, 0.6975], ["Y", 0.0317, 0.366, 0.8175], ["N", 0.0313, 0.3841, 0.7269], ["O", 0.4954, 0.988, 0.964], ["Y", 0.1847, 0.009, 0.9369], ["N", 0.8027, 0.602, 0.7822], ["Y", 0.2684, 0.8183, 0.7576], ["O", 0.4636, 0.4916, 0.6094], ["O", 0.8337, 0.685, 0.9653], ["Y", 0.3605, 0.376, 0.8167], ["Y", 0.7567, 0.2862, 0.638], ["O", 0.0261, 0.0151, 0.6096], ["O", 0.911, 0.1476, 0.6746], ["Y", 0.872, 0.3499, 0.879], ["Y", 0.4611, 0.7756, 0.9376], ["O", 0.0194, 0.0159, 0.9656], ["O", 0.3571, 0.3648, 0.7293], ["N", 0.3315, 0.0244, 0.7329], ["Y", 0.0556, 0.3944, 0.9439], ["O", 0.4899, 0.9367, 0.9048], ["N", 0.5825, 0.5056, 0.6762], ["N", 0.0157, 0.0355, 0.7325], ["N", 0.4674, 0.2795, 0.7867], ["Y", 0.123, 0.2542, 0.6999], ["Y", 0.4803, 0.6214, 0.8658], ["O", 0.9848, 0.4945, 0.9126], ["O", 0.9823, 0.5179, 0.968], ["O", 0.5051, 0.514, 0.9669], ["O", 0.3378, 0.6651, 0.607], ["Y", 0.6455, 0.1586, 0.9343], ["Y", 0.4764, 0.6158, 0.6997], ["N", 0.6409, 0.2173, 0.8438], ["O", 0.7715, 0.9287, 0.7804], ["N", 0.4098, 0.8868, 0.7979]]}, "structure_after_r2scan": {"lattice_angstrom": [[9.228, 5.328, 0.0], [-9.228, 5.328, 0.0], [0.0, 0.0, 47.684]], "sites_fractional": [["Si", 0.0004, 0.4988, 0.575], ["Si", 0.1681, 0.8324, 0.5753], ["Si", 0.0048, 0.9996, 0.5752], ["Si", 0.1683, 0.3313, 0.5659], ["Si", 0.3338, 0.6669, 0.574], ["Si", 0.3402, 0.1694, 0.5752], ["Si", 0.4956, 0.4951, 0.5752], ["Si", 0.6646, 0.8286, 0.5784], ["Si", 0.5038, 0.0037, 0.577], ["Si", 0.6676, 0.3381, 0.5748], ["Si", 0.833, 0.6644, 0.5751], ["Si", 0.8346, 0.1627, 0.5762], ["C", 0.1665, 0.6654, 0.5616], ["C", 0.3355, 0.9998, 0.5624], ["C", 0.17, 0.1653, 0.5611], ["C", 0.3334, 0.5003, 0.5603], ["C", 0.5015, 0.8348, 0.5628], ["C", 0.5011, 0.3339, 0.561], ["C", 0.665, 0.6637, 0.5625], ["C", 0.8349, 0.9977, 0.5631], ["C", 0.6704, 0.1688, 0.5628], ["C", 0.8362, 0.5004, 0.5613], ["C", 0.0012, 0.8326, 0.562], ["C", 0.9993, 0.3307, 0.5618], ["Si", 0.1664, 0.6672, 0.5221], ["Si", 0.3344, 0.9998, 0.5226], ["Si", 0.1672, 0.1656, 0.521], ["Si", 0.3341, 0.5007, 0.5207], ["Si", 0.5006, 0.8344, 0.5229], ["Si", 0.5008, 0.3335, 0.522], ["Si", 0.6666, 0.6662, 0.5228], ["Si", 0.8325, 0.9984, 0.5229], ["Si", 0.6668, 0.1663, 0.5227], ["Si", 0.8339, 0.5006, 0.5221], ["Si", 0.9995, 0.8328, 0.5224], ["Si", 0.9989, 0.3327, 0.5211], ["C", 0.1667, 0.5, 0.5088], ["C", 0.3333, 0.8333, 0.5088], ["C", 0.1667, 1.0, 0.5088], ["C", 0.3333, 0.3333, 0.5088], ["C", 0.5, 0.6667, 0.5088], ["C", 0.5, 0.1667, 0.5088], ["C", 0.6667, 0.5, 0.5088], ["C", 0.8333, 0.8333, 0.5088], ["C", 0.6667, 1.0, 0.5088], ["C", 0.8333, 0.3333, 0.5088], ["C", 0.0, 0.6667, 0.5088], ["C", 0.0, 0.1667, 0.5088], ["Si", 0.1667, 0.5, 0.4691], ["Si", 0.3333, 0.8333, 0.4691], ["Si", 0.1667, 1.0, 0.4691], ["Si", 0.3333, 0.3333, 0.4691], ["Si", 0.5, 0.6667, 0.4691], ["Si", 0.5, 0.1667, 0.4691], ["Si", 0.6667, 0.5, 0.4691], ["Si", 0.8333, 0.8333, 0.4691], ["Si", 0.6667, 1.0, 0.4691], ["Si", 0.8333, 0.3333, 0.4691], ["Si", 0.0, 0.6667, 0.4691], ["Si", 0.0, 0.1667, 0.4691], ["C", 0.1667, 0.6667, 0.4559], ["C", 0.3333, 0.0, 0.4559], ["C", 0.1667, 0.1667, 0.4559], ["C", 0.3333, 0.5, 0.4559], ["C", 0.5, 0.8333, 0.4559], ["C", 0.5, 0.3333, 0.4559], ["C", 0.6667, 0.6667, 0.4559], ["C", 0.8333, 0.0, 0.4559], ["C", 0.6667, 0.1667, 0.4559], ["C", 0.8333, 0.5, 0.4559], ["C", 0.0, 0.8333, 0.4559], ["C", 0.0, 0.3333, 0.4559], ["Si", 0.1667, 0.6667, 0.4163], ["Si", 0.3333, 0.0, 0.4163], ["Si", 0.1667, 0.1667, 0.4163], ["Si", 0.3333, 0.5, 0.4163], ["Si", 0.5, 0.8333, 0.4163], ["Si", 0.5, 0.3333, 0.4163], ["Si", 0.6667, 0.6667, 0.4163], ["Si", 0.8333, 0.0, 0.4163], ["Si", 0.6667, 0.1667, 0.4163], ["Si", 0.8333, 0.5, 0.4163], ["Si", 0.0, 0.8333, 0.4163], ["Si", 0.0, 0.3333, 0.4163], ["C", 1.0, 0.5, 0.4032], ["C", 0.1667, 0.8333, 0.4032], ["C", 0.0, 0.0, 0.4032], ["C", 0.1667, 0.3333, 0.4032], ["C", 0.3333, 0.6667, 0.4032], ["C", 0.3333, 0.1667, 0.4032], ["C", 0.5, 0.5, 0.4032], ["C", 0.6667, 0.8333, 0.4032], ["C", 0.5, 1.0, 0.4032], ["C", 0.6667, 0.3333, 0.4032], ["C", 0.8333, 0.6667, 0.4032], ["C", 0.8333, 0.1667, 0.4032], ["Si", 1.0, 0.5, 0.3635], ["Si", 0.1667, 0.8333, 0.3635], ["Si", 0.0, 0.0, 0.3635], ["Si", 0.1667, 0.3333, 0.3635], ["Si", 0.3333, 0.6667, 0.3635], ["Si", 0.3333, 0.1667, 0.3635], ["Si", 0.5, 0.5, 0.3635], ["Si", 0.6667, 0.8333, 0.3635], ["Si", 0.5, 1.0, 0.3635], ["Si", 0.6667, 0.3333, 0.3635], ["Si", 0.8333, 0.6667, 0.3635], ["Si", 0.8333, 0.1667, 0.3635], ["C", 0.1667, 0.6667, 0.3503], ["C", 0.3333, 0.0, 0.3503], ["C", 0.1667, 0.1667, 0.3503], ["C", 0.3333, 0.5, 0.3503], ["C", 0.5, 0.8333, 0.3503], ["C", 0.5, 0.3333, 0.3503], ["C", 0.6667, 0.6667, 0.3503], ["C", 0.8333, 0.0, 0.3503], ["C", 0.6667, 0.1667, 0.3503], ["C", 0.8333, 0.5, 0.3503], ["C", 0.0, 0.8333, 0.3503], ["C", 0.0, 0.3333, 0.3503], ["H", 0.1667, 0.6667, 0.3278], ["H", 0.3333, 0.0, 0.3278], ["H", 0.1667, 0.1667, 0.3278], ["H", 0.3333, 0.5, 0.3278], ["H", 0.5, 0.8333, 0.3278], ["H", 0.5, 0.3333, 0.3278], ["H", 0.6667, 0.6667, 0.3278], ["H", 0.8333, 0.0, 0.3278], ["H", 0.6667, 0.1667, 0.3278], ["H", 0.8333, 0.5, 0.3278], ["H", 0.0, 0.8333, 0.3278], ["H", 0.0, 0.3333, 0.3278], ["Si", 0.9949, 0.5078, 0.001], ["Si", 0.1648, 0.8344, 0.9988], ["Si", 0.9987, 0.9997, 0.0001], ["Si", 0.1667, 0.3338, 0.0089], ["Si", 0.3209, 0.6591, 0.9986], ["Si", 0.3351, 0.1699, 0.0001], ["Si", 0.4999, 0.504, 0.9999], ["Si", 0.6651, 0.8347, 0.9981], ["Si", 0.4958, 0.9981, 0.998], ["Si", 0.6656, 0.3371, 0.9998], ["Si", 0.8317, 0.6713, 0.9989], ["Si", 0.8361, 0.1703, 0.9968], ["C", 0.1642, 0.6688, 0.0133], ["C", 0.3325, 0.0016, 0.0126], ["C", 0.1658, 0.1662, 0.0139], ["C", 0.3327, 0.5014, 0.0141], ["C", 0.4943, 0.8291, 0.011], ["C", 0.4994, 0.3365, 0.0131], ["C", 0.6655, 0.6703, 0.0127], ["C", 0.8318, 0.0019, 0.012], ["C", 0.6665, 0.1676, 0.0115], ["C", 0.8291, 0.5029, 0.0138], ["C", 0.9992, 0.8347, 0.0131], ["C", 0.9998, 0.3376, 0.0126], ["Si", 0.1666, 0.668, 0.0526], ["Si", 0.3338, 0.0001, 0.0521], ["Si", 0.1666, 0.1656, 0.0538], ["Si", 0.3342, 0.5011, 0.0538], ["Si", 0.4986, 0.8324, 0.0516], ["Si", 0.5007, 0.3338, 0.0525], ["Si", 0.6671, 0.6676, 0.0522], ["Si", 0.8319, 0.9994, 0.0519], ["Si", 0.6663, 0.166, 0.0516], ["Si", 0.8324, 0.5012, 0.0528], ["Si", 0.9993, 0.8329, 0.0523], ["Si", 0.9992, 0.3338, 0.0534], ["C", 0.1667, 0.5, 0.0659], ["C", 0.3333, 0.8333, 0.0659], ["C", 0.1667, 1.0, 0.0659], ["C", 0.3333, 0.3333, 0.0659], ["C", 0.5, 0.6667, 0.0659], ["C", 0.5, 0.1667, 0.0659], ["C", 0.6667, 0.5, 0.0659], ["C", 0.8333, 0.8333, 0.0659], ["C", 0.6667, 1.0, 0.0659], ["C", 0.8333, 0.3333, 0.0659], ["C", 0.0, 0.6667, 0.0659], ["C", 0.0, 0.1667, 0.0659], ["Si", 0.1667, 0.5, 0.1056], ["Si", 0.3333, 0.8333, 0.1056], ["Si", 0.1667, 1.0, 0.1056], ["Si", 0.3333, 0.3333, 0.1056], ["Si", 0.5, 0.6667, 0.1056], ["Si", 0.5, 0.1667, 0.1056], ["Si", 0.6667, 0.5, 0.1056], ["Si", 0.8333, 0.8333, 0.1056], ["Si", 0.6667, 1.0, 0.1056], ["Si", 0.8333, 0.3333, 0.1056], ["Si", 0.0, 0.6667, 0.1056], ["Si", 0.0, 0.1667, 0.1056], ["C", 0.1667, 0.6667, 0.1188], ["C", 0.3333, 0.0, 0.1188], ["C", 0.1667, 0.1667, 0.1188], ["C", 0.3333, 0.5, 0.1188], ["C", 0.5, 0.8333, 0.1188], ["C", 0.5, 0.3333, 0.1188], ["C", 0.6667, 0.6667, 0.1188], ["C", 0.8333, 0.0, 0.1188], ["C", 0.6667, 0.1667, 0.1188], ["C", 0.8333, 0.5, 0.1188], ["C", 0.0, 0.8333, 0.1188], ["C", 0.0, 0.3333, 0.1188], ["Si", 0.1667, 0.6667, 0.1584], ["Si", 0.3333, 0.0, 0.1584], ["Si", 0.1667, 0.1667, 0.1584], ["Si", 0.3333, 0.5, 0.1584], ["Si", 0.5, 0.8333, 0.1584], ["Si", 0.5, 0.3333, 0.1584], ["Si", 0.6667, 0.6667, 0.1584], ["Si", 0.8333, 0.0, 0.1584], ["Si", 0.6667, 0.1667, 0.1584], ["Si", 0.8333, 0.5, 0.1584], ["Si", 0.0, 0.8333, 0.1584], ["Si", 0.0, 0.3333, 0.1584], ["C", 1.0, 0.5, 0.1715], ["C", 0.1667, 0.8333, 0.1715], ["C", 0.0, 0.0, 0.1715], ["C", 0.1667, 0.3333, 0.1715], ["C", 0.3333, 0.6667, 0.1715], ["C", 0.3333, 0.1667, 0.1715], ["C", 0.5, 0.5, 0.1715], ["C", 0.6667, 0.8333, 0.1715], ["C", 0.5, 1.0, 0.1715], ["C", 0.6667, 0.3333, 0.1715], ["C", 0.8333, 0.6667, 0.1715], ["C", 0.8333, 0.1667, 0.1715], ["Si", 1.0, 0.5, 0.2112], ["Si", 0.1667, 0.8333, 0.2112], ["Si", 0.0, 0.0, 0.2112], ["Si", 0.1667, 0.3333, 0.2112], ["Si", 0.3333, 0.6667, 0.2112], ["Si", 0.3333, 0.1667, 0.2112], ["Si", 0.5, 0.5, 0.2112], ["Si", 0.6667, 0.8333, 0.2112], ["Si", 0.5, 1.0, 0.2112], ["Si", 0.6667, 0.3333, 0.2112], ["Si", 0.8333, 0.6667, 0.2112], ["Si", 0.8333, 0.1667, 0.2112], ["C", 0.1667, 0.6667, 0.2244], ["C", 0.3333, 0.0, 0.2244], ["C", 0.1667, 0.1667, 0.2244], ["C", 0.3333, 0.5, 0.2244], ["C", 0.5, 0.8333, 0.2244], ["C", 0.5, 0.3333, 0.2244], ["C", 0.6667, 0.6667, 0.2244], ["C", 0.8333, 0.0, 0.2244], ["C", 0.6667, 0.1667, 0.2244], ["C", 0.8333, 0.5, 0.2244], ["C", 0.0, 0.8333, 0.2244], ["C", 0.0, 0.3333, 0.2244], ["H", 0.1667, 0.6667, 0.2469], ["H", 0.3333, 0.0, 0.2469], ["H", 0.1667, 0.1667, 0.2469], ["H", 0.3333, 0.5, 0.2469], ["H", 0.5, 0.8333, 0.2469], ["H", 0.5, 0.3333, 0.2469], ["H", 0.6667, 0.6667, 0.2469], ["H", 0.8333, 0.0, 0.2469], ["H", 0.6667, 0.1667, 0.2469], ["H", 0.8333, 0.5, 0.2469], ["H", 0.0, 0.8333, 0.2469], ["H", 0.0, 0.3333, 0.2469], ["Y", 0.1292, 0.9055, 0.7024], ["O", 0.2916, 0.6174, 0.9648], ["O", 0.5952, 0.1536, 0.6761], ["Y", 0.2223, 0.0189, 0.6389], ["O", 0.1245, 0.5639, 0.7832], ["O", 0.8339, 0.6574, 0.6094], ["O", 0.2343, 0.4368, 0.6773], ["O", 0.1646, 0.8339, 0.9651], ["N", 0.293, 0.8968, 0.6711], ["O", 0.6201, 0.8068, 0.8427], ["Y", 0.904, 0.4622, 0.7591], ["Y", 0.5607, 0.1139, 0.7998], ["O", 0.0021, 0.4839, 0.6092], ["N", 0.1317, 0.2502, 0.784], ["Y", 0.4932, 0.2556, 0.8702], ["O", 0.4589, 0.5448, 0.7786], ["Y", 0.7486, 0.4614, 0.8236], ["Y", 0.64, 0.6185, 0.6364], ["O", 0.6679, 0.3528, 0.6086], ["N", 0.5596, 0.7965, 0.6761], ["O", 0.8217, 0.2554, 0.787], ["O", 0.3406, 0.1745, 0.6087], ["Y", 0.256, 0.1409, 0.7587], ["O", 0.9615, 0.4869, 0.8392], ["Y", 0.1809, 0.4603, 0.6329], ["Y", 0.5562, 0.7599, 0.7994], ["N", 0.2894, 0.5237, 0.833], ["O", 0.0077, 0.9818, 0.9085], ["N", 0.7003, 0.372, 0.726], ["Y", 0.2112, 0.6671, 0.8255], ["N", 0.3278, 0.6769, 0.7275], ["O", 0.3325, 0.1512, 0.9063], ["Y", 0.5804, 0.4441, 0.7587], ["N", 0.8593, 0.1892, 0.9613], ["O", 0.3294, 0.1773, 0.9661], ["Y", 0.7798, 0.9019, 0.7014], ["O", 0.7001, 0.686, 0.726], ["N", 0.748, 0.0903, 0.9036], ["Y", 0.2412, 0.4617, 0.7592], ["O", 0.2012, 0.3162, 0.9219], ["Y", 0.8509, 0.0016, 0.9353], ["O", 0.708, 0.0355, 0.7247], ["Y", 0.9981, 0.6568, 0.6391], ["O", 0.6677, 0.8396, 0.9632], ["Y", 0.8641, 0.7851, 0.7595], ["Y", 0.6049, 0.9649, 0.8685], ["Y", 0.7949, 0.2481, 0.7036], ["O", 0.6532, 0.3408, 0.9088], ["O", 0.1826, 0.6265, 0.6536], ["Y", 0.4701, 0.2576, 0.6948], ["O", 0.5089, 0.5533, 0.9093], ["N", 0.9103, 0.7913, 0.6679], ["Y", 0.4189, 0.8232, 0.6404], ["O", 0.6649, 0.3468, 0.9652], ["O", 0.8817, 0.4468, 0.6691], ["Y", 0.4657, 0.9282, 0.7046], ["O", 0.8476, 0.1676, 0.6111], ["O", 0.5143, 0.0172, 0.6115], ["N", 0.662, 0.8239, 0.6139], ["N", 0.5663, 0.4637, 0.8453], ["Y", 0.7891, 0.5715, 0.6971], ["Y", 0.9026, 0.1217, 0.7609], ["Y", 0.1338, 0.1747, 0.8834], ["O", 0.0221, 0.6766, 0.7273], ["Y", 0.4315, 0.3517, 0.9329], ["O", 0.2307, 0.1332, 0.6782], ["O", 0.1661, 0.8268, 0.6097], ["Y", 0.8311, 0.5195, 0.937], ["O", 0.2809, 0.1975, 0.8504], ["Y", 0.8548, 0.9803, 0.6363], ["O", 0.9901, 0.2304, 0.8585], ["Y", 0.1321, 0.5658, 0.6989], ["Y", 0.0287, 0.3319, 0.8187], ["N", 0.018, 0.353, 0.7275], ["O", 0.4952, 0.9946, 0.9639], ["Y", 0.1747, 0.9974, 0.9382], ["N", 0.7966, 0.5724, 0.7814], ["Y", 0.2591, 0.7864, 0.7588], ["O", 0.4666, 0.4865, 0.6085], ["O", 0.8293, 0.6732, 0.965], ["Y", 0.3624, 0.3543, 0.8168], ["Y", 0.7199, 0.2432, 0.6371], ["O", 0.0299, 0.0147, 0.6094], ["O", 0.9009, 0.1192, 0.675], ["Y", 0.8509, 0.3051, 0.8775], ["Y", 0.4773, 0.6978, 0.9358], ["O", 0.0146, 0.0121, 0.9662], ["O", 0.3468, 0.3351, 0.7292], ["N", 0.3178, 0.9891, 0.7341], ["Y", 0.0738, 0.3974, 0.9435], ["O", 0.4583, 0.7822, 0.894], ["N", 0.5714, 0.4777, 0.6764], ["N", 0.0073, 0.008, 0.7315], ["N", 0.4624, 0.2497, 0.7867], ["Y", 0.1126, 0.2264, 0.6998], ["Y", 0.4839, 0.6077, 0.8661], ["O", 0.964, 0.4478, 0.9125], ["O", 0.983, 0.5089, 0.9673], ["O", 0.487, 0.5131, 0.9663], ["O", 0.3264, 0.6484, 0.6079], ["Y", 0.6543, 0.1625, 0.938], ["Y", 0.461, 0.5851, 0.6995], ["N", 0.6333, 0.1865, 0.8454], ["O", 0.7698, 0.8985, 0.7791], ["N", 0.4043, 0.857, 0.799]]}, "definitions": "The barrier for holes is the channel's valence edge less the insulator's, and that for electrons is the insulator's conduction edge less the channel's. By our own rule, the glass's valence edge passes over one filled level for every 20 anions, which in oxides usually puts it 0.2 to 0.7 eV under the highest, and with nitrogen can put it further. Its conduction edge passes over up to as many empty levels that are spread over fewer than ten atoms.", "run_times": ["r²SCAN and HSE06 on the channel's crystal (8 atoms): 8 s on 16 vCPUs (Intel Xeon).", "melt, quench and vibrations of the glass with PET-MAD, 6 runs (99 atoms): 997 to 1,136 s each on 4 vCPUs (Intel Xeon).", "r²SCAN relaxation of the glass in the DFT code, 6 runs (99 atoms): 90 to 743 s each on 16 vCPUs (AMD EPYC).", "levels of the glass in the DFT code, once with HSE06 and twice with dielectric-dependent PBE0, 6 runs (99 atoms): 201 to 365 s each on 16 vCPUs (AMD EPYC).", "melt and quench of the insulator on the channel with PET-MAD, 10 runs (273 atoms): 722 to 1,572 s each on 16 vCPUs (AMD EPYC, Intel Xeon).", "r²SCAN relaxation of the stack in the DFT code, 10 runs (369 atoms): 223 to 718 s each on 16 vCPUs (AMD EPYC, Intel Xeon)."]}